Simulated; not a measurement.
{"formula": "Sb2Te", "space_group": "P-3m1", "property": "Mössbauer parameters", "of": {"nucleus": "121Sb"}, "method": {"name": "r²SCAN+rVV10", "program": "dft", "known_error": "These runs use's own PAW data, which differ from the ground state's."}, "notes": ["The parameters are for atoms at rest. Velocities are for the γ ray of 37.13 keV. The coupling is eQVzz, for the ground level's tabulated quadrupole moment Q of −543 mb (Stone, IAEA, INDC(NDS)-0833, 2021). A site's number counts its element's sites in the structure's order.", "Spin–orbit coupling is left out, which can move the gradients at and beside Sb and Te. In our tests it moved some heavy elements' by next to nothing, and Bi's in Bi₂Se₃ by over half."], "caution": "Some of these results are doubtful; see the notes after them.", "structure": {"cell": {"a": 4.31, "c": 17.788}, "sites": [["Sb", "2c", 0, 0, 0.3489], ["Sb", "2d", "1/3", "2/3", 0.11], ["Sb", "2d", "1/3", "2/3", 0.4344], ["Te", "1a", 0, 0, 0], ["Te", "2d", "1/3", "2/3", 0.7948]], "relaxed_in": "r²SCAN+rVV10", "starting_structure": "a calculated one from the Materials Project"}, "values": {"sites": {"Sb1": {"isomer_shift_mm_per_s": -3.05, "quadrupole_coupling_mm_per_s": 2.67, "Vzz_1e21_V_per_m2": -6.1, "asymmetry": 0, "Vzz_axis": "along c"}, "Sb2": {"isomer_shift_mm_per_s": -5.93, "quadrupole_coupling_mm_per_s": -0.57, "Vzz_1e21_V_per_m2": 1.29, "asymmetry": 0, "Vzz_axis": "along c"}, "Sb3": {"isomer_shift_mm_per_s": -2.52, "quadrupole_coupling_mm_per_s": 2.69, "Vzz_1e21_V_per_m2": -6.13, "asymmetry": 0, "Vzz_axis": "along c"}}, "mean_isomer_shift_mm_per_s": -3.83}, "ground_state": {"method": "r²SCAN+rVV10", "program": "dft", "energy_above_hull_meV_per_atom": 5, "magnetic_order": "none"}, "notes_on_the_results": {"notes": ["At Sb2, a coarser mesh of k-points changes the quadrupole coupling by 0.13 mm/s.", "By Löwdin's projections in the DFT code, Sb1's valence shell holds 1.82 s and 3.16 p electrons, of which the p orbital along the axis of Vzz holds 1.12 electrons, and the two across it 1.02 each on average; Sb2's valence shell holds 1.92 s and 2.80 p electrons, of which the p orbital along the axis of Vzz holds 0.93 electrons, and the two across it 0.94 each on average; Sb3's valence shell holds 1.78 s and 3.18 p electrons, of which the p orbital along the axis of Vzz holds 1.12 electrons, and the two across it 1.03 each on average. These counts move charge from anions to cations, so they compare only between sites with like neighbours, and to about 0.03 electron. In our tests an imbalance of under 0.2 electron followed the gradient poorly. In a few test crystals an s electron was worth about −19 mm/s of shift, and a p electron +1.", "The isomer shift is against InSb, from the density at the nucleus by a straight line that is fitted to the measured shifts of 16 sites. How well it ranks similar crystals hasn't been tested.", "The remaining notes are on the crystal's structure and ground state.", "The ground state's bands, in r²SCAN+rVV10, touch or overlap only slightly, and that functional can close a real gap."]}, "run_times": {"this_property": ["r²SCAN+rVV10 single point with electric field gradients (9 atoms, 1,815 k-points): 1.9 min on 4 vCPUs (Intel Xeon).", "r²SCAN+rVV10 single point with electric field gradients on a coarser k-mesh as a check (9 atoms, 900 k-points): 62 s on 4 vCPUs (Intel Xeon).", "r²SCAN+rVV10 single point (9 atoms, 225 k-points): 35 s on 4 vCPUs (Intel Xeon).", "Together these used 14 vCPU-minutes."]}}